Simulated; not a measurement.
{"formula": "Sc4GeSe2", "space_group": "Cmcm", "property": "plasma frequency and Fermi velocity", "method": {"name": "r²SCAN", "program": "The DFT code and BoltzTraP2 26.3.1", "known_error": "In our tests on 28 metals, its plasma frequencies missed the measured ones by 13% in the median and were mostly too high, most of all in the magnets Fe and FeSn, at 1.7 and 2.6 times the measured."}, "notes": ["BoltzTraP2 interpolated the bands from 332 irreducible k-points. The sums over the Fermi surface are at 300 K, without spin–orbit coupling. The plasma frequency is Drude's, unscreened. All electrons are taken to have one mean free path λ, which isn't calculated. Correlations that make electrons heavier are left out.", "These are the figures of the magnetic order that is given, and can change much with that order."], "caution": "The crystal's structure or ground state is in some doubt; see the notes after the results.", "values": {"plasma_frequency_eV": 2.26, "rms_fermi_velocity_1e5_m_per_s": 2.48, "resistivity_times_mean_free_path_1e-16_ohm_m2": 26.0, "lowest_plasma_frequency_eV": 1.73, "highest_plasma_frequency_eV": 2.53, "resistivity_times_mean_free_path_along_best_axis_1e-16_ohm_m2": 21.3, "resistivity_times_mean_free_path_along_worst_axis_1e-16_ohm_m2": 42.1, "spin_polarisation_of_current_percent": 8}, "structure": {"cell": {"a": 3.825, "b": 12.401, "c": 12.529}, "sites": [["Sc", "4a", 0, 0, 0], ["Sc", "4c", 0, 0.4531, 0.25], ["Sc", "8f", 0, 0.2769, 0.6284], ["Ge", "4c", 0, 0.1071, 0.25], ["Se", "8f", 0, 0.3625, 0.0623]], "relaxed_in": "r²SCAN", "starting_structure": "a calculated one from the Alexandria database"}, "ground_state": {"method": "r²SCAN", "program": "dft", "energy_above_hull_meV_per_atom": 80, "magnetic_order": "ferromagnetic", "kind_of_order_is_decided_in_this_method": false}, "notes_on_the_results": {"notes": ["The plasma frequency is 2.53 eV along a, 2.43 along b and 1.73 along c, with a root mean square of 2.26.", "The resistivity times λ is 21.3 × 10⁻¹⁶ Ω m² along a, 22.4 along b and 42.1 along c, with a harmonic mean of 26.0.", "The mean plasma frequency is 1.66 eV for the majority spin and 1.53 eV for the minority spin, which add in squares. In these sums the two spins have 0.37 and 0.30 states per eV and atom, with root-mean-square velocities of 2.45 and 2.52 × 10⁵ m/s. With one relaxation time, the current's spin polarisation is 8%, in favour of the majority spin.", "The remaining notes are on the crystal's structure and ground state.", "The magnetic order is undecided, since the lowest states are too close to rank with confidence. DFT often gives a metal weak moments that the real one lacks, so this one's may not be real."]}, "run_times": {"this_property": ["r²SCAN single point with band energies, 5 runs (14 atoms, 324 k-points, spin-polarised): from 68 s (bands at 54 k-points) to 1.9 min (bands at 320 k-points) on 16 vCPUs (AMD EPYC), summing to 7.5 min.", "BoltzTraP2, band interpolation and Boltzmann transport, 3 runs (14 atoms): from 5 s (16 bands, 332 irreducible k-points) to 6 s (15 bands, 147 irreducible k-points) on 4 vCPUs (AMD EPYC), summing to 17 s.", "Together these used 2.0 vCPU-hours."]}}